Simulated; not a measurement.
{"material": "amorphous Al₄₀Ta₃₇Zr₁₈Si₅ oxide", "nominal_atomic_percent": {"Al": 13.4, "O": 66.5, "Si": 1.68, "Ta": 12.4, "Zr": 6.03}, "how_its_cells_were_made": "The learned potential PET-MAD-S 1.6 cooled 6 melts of about 100 atoms (starting temperature 4000 to 4500 K) at 87 to 98 K/ps, with its pressure corrected to DFT's, to 45% of their starting temperature, and then to 300 K in a few ps. VASP, in r²SCAN+rVV10 without spin, then relaxed each glass's atoms and volume at 0 K. Springs kept the hot anions from pairing. So fast a quench leaves more disorder than a real glass has, and the composition may really crystallise or unmix.", "cell": "Number 4 of 6. One cell's values scatter about the glass's.", "atoms_in_the_cell": {"Al": 13, "O": 68, "Si": 2, "Ta": 13, "Zr": 6}, "structure": {"method": "A learned potential's quench, last relaxed in r²SCAN+rVV10 by our DFT code.", "cubic_cell_side_angstrom": 10.824, "positions_angstrom": {"Al": [[0.96, 8.73, 3.67], [7.85, 5.58, 5.81], [7.07, 3.91, 7.78], [3.62, 7.43, 2.45], [9.46, 8.59, 8.46], [7.94, 0.22, 4.23], [8.59, 0.15, 1.44], [3.09, 10.25, 4.3], [0.03, 10.54, 9.75], [9.45, 3.57, 8.49], [0.85, 5.63, 8.9], [1.97, 6.97, 6.56], [2.49, 1.92, 1.96]], "O": [[4.2, 2.17, 1.51], [7.24, 10.39, 5.74], [4.94, 10.33, 4.32], [6.89, 5.74, 7.4], [0.9, 0.52, 8.36], [6.62, 0.05, 7.96], [5.35, 7.14, 1.89], [10.67, 8.72, 9.7], [4.18, 6.49, 3.94], [4.92, 4.41, 2.94], [9.68, 8.37, 6.76], [0.12, 4.19, 1.1], [6.35, 2.22, 2.35], [1.89, 10.04, 10.18], [1.91, 4.34, 9.42], [2.4, 3.62, 2.54], [8.71, 4.27, 6.76], [5.42, 3.69, 7.34], [7.57, 0.36, 0.01], [8.6, 9.15, 1.31], [7.75, 6.95, 2.96], [8.86, 2.26, 1.65], [6.61, 6.11, 10.67], [6.35, 6.56, 5.2], [5.0, 1.49, 6.11], [3.21, 0.74, 3.11], [3.21, 10.18, 6.09], [9.74, 3.14, 4.06], [8.13, 2.24, 7.85], [7.02, 10.67, 2.75], [4.32, 10.61, 8.34], [0.13, 3.25, 7.51], [1.0, 2.39, 5.24], [1.78, 2.26, 0.23], [5.38, 8.54, 6.79], [0.43, 8.28, 2.01], [3.43, 7.96, 0.62], [7.4, 4.62, 4.34], [0.73, 1.64, 2.45], [4.93, 10.6, 1.0], [9.37, 6.47, 0.77], [2.75, 8.74, 3.34], [9.39, 0.27, 3.17], [4.15, 4.72, 0.36], [7.08, 4.49, 1.85], [5.78, 2.39, 10.31], [2.1, 8.15, 7.85], [9.5, 6.16, 5.29], [4.7, 6.76, 8.86], [5.91, 8.89, 10.15], [10.24, 0.35, 0.44], [7.87, 4.17, 9.35], [1.36, 6.47, 10.37], [3.56, 6.25, 6.38], [7.44, 1.9, 4.53], [10.27, 2.54, 9.75], [3.74, 3.67, 5.27], [10.01, 5.22, 9.17], [8.29, 7.48, 9.03], [0.98, 7.72, 5.25], [9.53, 0.68, 5.67], [9.87, 8.42, 4.03], [3.06, 2.43, 7.57], [0.82, 5.82, 7.17], [1.13, 10.41, 4.33], [2.44, 6.1, 2.22], [9.28, 10.39, 8.5], [1.42, 5.12, 4.71]], "Si": [[4.27, 2.86, 6.58], [10.15, 7.62, 5.45]], "Ta": [[7.92, 3.13, 3.23], [10.57, 2.39, 0.8], [3.09, 4.81, 3.86], [5.26, 10.48, 6.44], [5.15, 7.36, 10.62], [5.22, 0.62, 2.57], [0.04, 1.19, 4.23], [9.22, 7.74, 2.17], [6.08, 5.93, 3.32], [8.38, 5.96, 10.05], [5.23, 6.73, 7.01], [5.48, 3.5, 0.96], [8.33, 0.52, 7.19]], "Zr": [[2.48, 10.04, 8.04], [2.08, 4.74, 0.69], [1.52, 2.48, 8.8], [10.77, 4.16, 5.69], [1.45, 8.31, 0.22], [5.9, 0.28, 10.02]]}}, "density": {"method": "The volume that VASP's r²SCAN+rVV10 gave after the learned potential's quench.", "known_error": "It was 4% from the measured density (root mean square) in 45 oxide glasses and dense films.", "g_per_cm3": 5.75}, "thermal_conductivity": {"method": "Calculated by the harmonic theory of Allen and Feldman, in r²SCAN+rVV10 without spin, by our plane-wave PAW DFT code. That relaxed the cell's atoms again at its volume, to 0.003 eV/Å, and found its force constants by perturbation theory, at 500 eV and Γ. They were interpolated to 4×4×4 wavevectors, with the long-ranged forces of the Born charges. A mode's diffusivity sums its couplings to the others by the heat flux, and we gave that sum's delta function a Gaussian's standard deviation of 1.2 meV, which is four spacings of the lower half of the modes. The modes have Bose–Einstein statistics, and the structure is frozen at every temperature. Anharmonicity, the long free paths of sound waves, any electrons' heat and a film's interfaces are left out.", "known_error": "It usually reads low, and it failed its check on films. For about 55 bulk oxide glasses at room temperature, it gave a median 0.8 of the measured value, and 0.65 to 1.1 for eight in ten. About a quarter of those were measured as diffusivities, which we multiplied by our own heat capacities. For 19 oxide and nitride films the median was 0.8 too, but that range was 0.5 to 1.6, and it predicted the changes between one laboratory's films no better than assuming none. In–Zn and In–Ga–Zn oxides read 0.45 to 0.75, and no oxide of Hf or Zr could be checked. Other temperatures are nearly unchecked, and the cold values can be much lower still, as Si₃N₄'s was at 100 K.", "at_300_k_w_per_m_k": 0.821, "along_x_y_and_z_at_300_k_w_per_m_k": [0.851, 0.778, 0.835], "by_temperature_w_per_m_k": {"100 K": 0.388, "150 K": 0.549, "200 K": 0.668, "250 K": 0.756, "300 K": 0.821, "400 K": 0.907, "500 K": 0.956, "600 K": 0.987}}, "dielectric_response": {"method": "Perturbation theory in r²SCAN+rVV10 by our DFT code, on a shifted 2×2×2 mesh, with the ions' part from the harmonic modes at Γ. One soft mode can dominate that part in a cell.", "known_error": "These weren't themselves checked against measurements. In 356 oxide cells both constants were a median 2% above those of a method in VASP, whose static constant erred by about 25% against measured oxides. That one was 1.6 to 1.8 times too high for five of nine films with much La or Zr, and only 0.4 to 0.6 of the four highest measured constants, those of Nb₂O₅, SrTa₂O₆, LaLuO₃ and a bismuth borate.", "electronic_dielectric_constant": 3.75, "static_dielectric_constant": 13.4, "mean_born_charges_e": {"Al": 3.08, "O": -2.22, "Si": 3.77, "Ta": 5.6, "Zr": 5.06}}, "run_times": ["r²SCAN+rVV10 relaxation, perturbation theory with a field and Allen–Feldman sums in our DFT code (102 atoms): 539 s on 16 vCPUs (AMD EPYC)."]}